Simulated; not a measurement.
{"material": "amorphous B₅₁Al₂₁Si₁₆Ca₁₂ oxide", "family": "silicate glasses and oxynitrides", "design": {"base": "B", "second": "Ca", "second_percent": 12, "third": "Al", "third_percent": 21, "fourth": "Si", "fourth_percent": 16, "nitrogen": 0}, "nominal_atomic_percent": {"Al": 8.33, "B": 20.24, "Ca": 4.76, "O": 60.32, "Si": 6.35}, "method": "One cell of this glass, which learned potentials quenched from the melt and DFT then relaxed. One cell's values scatter about the glass's. Springs kept the hot anions from pairing. So fast a quench leaves more disorder than a real glass has, and the composition may really crystallise or unmix. VASP then calculated the cells in r²SCAN+rVV10 at one k-point, without spin. A cell counts as relaxed if no force is over 0.15 eV/Å. A learned potential proposes how the ions follow a strain or a field, and directions in which it slides are pinned. That can leave one cell's modulus a fifth too high. The moduli are Voigt's averages, an upper bound. Neighbours are counted within 1.32 times the cation's usual distance to its three nearest anions, and their means are over the cations. The mean bond length averages each kind of bond's median. The formation energy is from the elements' crystals and molecules, whose runs had their own cutoff and k-meshes, with no correction. The electrons' responses are plain r²SCAN's. The spectrum is of independent electrons on a finer mesh, with the empty bands raised by HSE06's shift. Tauc's line is fitted where α is 30,000 to 200,000 per cm, and no gap is given where it ends well below the cells' lowest transitions. The index is at 633 nm, from ε∞ in a finite field, with that spectrum's dispersion.", "check_against_measurements": {"summary": "Against measurements on dense films and bulk glasses of oxides and oxynitrides, this method's mean error, and its root-mean-square error in a change, were: density 1% low and 5% (45 cases); Young's modulus 18% low and 21% (29 cases); index 1% high and 3% (34 cases); dielectric constant κ 3% low and 37% (76 cases); Tauc gap 13% low and 23% (31 cases, and 1 with no value). Over amorphous materials of all sorts, they were 1% high and 2% for 50 bond lengths, and 1% high and 13% for 53 coordination numbers. No formation energy or thermal conductivity was compared.", "properties": {"density": {"bar": "met", "least_change_taken_as_resolved": "12%"}, "Young's modulus": {"bar": "missed, with an error in a change of 21% (23% among films), against a bar of 11% and 64% for predicting no change", "least_change_taken_as_resolved": "26%"}, "refractive index": {"bar": "missed, with an error in a change of 4.1% among films, against a bar of 3.5% and 19% for predicting no change", "least_change_taken_as_resolved": "7%"}, "dielectric constant κ": {"bar": "missed, with an error in a change of 37% (45% among films), against a bar of 15% and 90% for predicting no change", "least_change_taken_as_resolved": "57%"}, "Tauc gap": {"bar": "missed, with an error in a change of 23%, against a bar of 9% and 39% for predicting no change", "least_change_taken_as_resolved": "26%"}, "mean bond length": {"bar": "missed, with an error in a change of 2.7% among films, against a bar of 2% and 22% for predicting no change", "least_change_taken_as_resolved": "4%"}, "mean coordination number": {"bar": "missed, with an error in a change of 13% (15% among films), against a bar of 10% and 69% for predicting no change", "least_change_taken_as_resolved": "17%"}}}, "atoms_in_the_cell": {"Al": 8, "B": 20, "Ca": 5, "O": 59, "Si": 6}, "density_g_per_cm3": 2.372, "youngs_modulus_gpa": 54.347, "mean_coordination": 3.872, "mean_bond_length_angstrom": 1.712, "formation_energy_ev_per_atom": -2.868, "static_dielectric_constant": 5.297, "refractive_index": 1.545, "tauc_gap_ev": 7.105, "bulk_modulus_gpa": 34.853, "shear_modulus_gpa": 21.912, "electronic_dielectric_constant": 2.359, "hse06_gap_between_levels_at_gamma_ev": 6.602, "failures": [], "structure_from_the_learned_potential": {"cubic_cell_side_angstrom": 10.66, "positions_angstrom": {"Al": [[6.589, 0.993, 4.228], [6.649, 0.175, 10.091], [0.45, 4.715, 7.868], [4.684, 9.131, 3.394], [7.727, 8.994, 7.887], [6.365, 4.652, 5.622], [4.87, 4.169, 8.418], [8.778, 4.253, 0.308]], "B": [[0.642, 3.807, 1.503], [1.503, 2.202, 7.765], [4.232, 7.015, 1.626], [7.173, 10.162, 2.301], [10.456, 7.396, 3.838], [2.988, 5.57, 7.081], [6.752, 5.353, 9.659], [9.529, 6.977, 8.826], [7.384, 6.166, 7.554], [4.391, 1.724, 9.758], [0.64, 1.044, 5.895], [8.486, 2.152, 8.863], [7.873, 2.797, 2.521], [3.975, 4.976, 4.83], [4.054, 0.244, 5.249], [2.411, 3.7, 3.22], [8.729, 4.462, 6.384], [0.111, 8.413, 10.495], [8.288, 8.322, 3.318], [9.307, 0.872, 2.804]], "Ca": [[5.632, 1.42, 7.259], [0.625, 5.095, 4.841], [5.43, 3.974, 1.779], [6.612, 7.738, 0.424], [0.231, 8.45, 6.915]], "O": [[0.708, 7.365, 0.468], [1.406, 3.002, 0.693], [7.539, 8.721, 2.224], [8.227, 0.137, 3.245], [4.244, 2.538, 8.703], [2.794, 4.446, 4.289], [6.712, 6.406, 6.223], [9.134, 2.204, 2.58], [5.921, 4.313, 9.88], [10.034, 1.082, 5.383], [10.271, 5.892, 8.844], [0.254, 9.71, 0.24], [7.811, 8.09, 4.554], [8.936, 3.075, 9.718], [9.907, 8.172, 9.435], [2.091, 8.978, 7.986], [4.03, 2.23, 0.361], [8.469, 7.282, 7.893], [0.775, 6.679, 3.118], [6.009, 10.3, 3.182], [2.191, 0.593, 1.335], [6.78, 2.428, 3.23], [9.018, 9.98, 7.175], [1.283, 2.171, 6.346], [1.251, 3.306, 8.45], [1.176, 10.468, 6.138], [8.039, 4.241, 5.239], [9.157, 1.926, 7.664], [5.199, 7.881, 4.511], [6.487, 8.941, 6.67], [10.069, 4.318, 6.489], [3.547, 10.097, 4.305], [3.724, 0.127, 6.62], [6.413, 6.221, 8.613], [5.183, 4.727, 4.278], [2.909, 6.572, 1.745], [3.232, 2.842, 2.57], [5.196, 6.157, 1.29], [7.686, 3.791, 1.617], [5.666, 3.74, 6.914], [3.546, 5.28, 8.257], [9.602, 8.09, 3.026], [1.659, 8.953, 2.308], [4.972, 0.514, 9.65], [7.07, 0.134, 1.082], [1.098, 3.888, 2.857], [10.426, 7.209, 5.142], [4.517, 8.351, 1.824], [10.522, 0.308, 2.532], [3.822, 5.711, 5.955], [7.062, 9.264, 9.448], [1.934, 1.021, 8.338], [5.007, 1.201, 5.044], [7.849, 5.692, 10.416], [7.444, 1.009, 5.796], [10.287, 4.544, 1.117], [1.628, 5.656, 6.895], [8.054, 4.938, 7.503], [7.355, 1.391, 9.044]], "Si": [[6.46, 7.889, 5.465], [2.657, 2.108, 1.183], [8.864, 0.812, 6.506], [0.963, 10.241, 1.617], [1.535, 7.396, 1.87], [2.331, 10.395, 7.382]]}}, "structure_relaxed_by_dft": {"cubic_cell_side_angstrom": 10.689, "positions_angstrom": {"Al": [[6.61, 0.993, 4.239], [6.673, 0.177, 10.114], [0.458, 4.737, 7.89], [4.697, 9.158, 3.408], [7.747, 9.021, 7.904], [6.387, 4.667, 5.64], [4.89, 4.183, 8.438], [8.805, 4.268, 0.306]], "B": [[0.639, 3.828, 1.515], [1.516, 2.213, 7.791], [4.251, 7.033, 1.643], [7.183, 10.18, 2.308], [10.483, 7.427, 3.851], [3.005, 5.59, 7.108], [6.771, 5.359, 9.687], [9.549, 7.0, 8.847], [7.404, 6.182, 7.576], [4.405, 1.736, 9.773], [0.646, 1.041, 5.922], [8.515, 2.168, 8.885], [7.895, 2.796, 2.521], [3.993, 4.991, 4.851], [4.071, 0.234, 5.273], [2.417, 3.719, 3.234], [8.759, 4.475, 6.402], [0.112, 8.439, 10.521], [8.302, 8.342, 3.327], [9.33, 0.862, 2.809]], "Ca": [[5.651, 1.436, 7.274], [0.638, 5.131, 4.863], [5.453, 3.976, 1.772], [6.617, 7.771, 0.415], [0.246, 8.468, 6.942]], "O": [[0.713, 7.389, 0.47], [1.411, 3.024, 0.707], [7.544, 8.732, 2.234], [8.241, 0.133, 3.255], [4.263, 2.554, 8.717], [2.808, 4.46, 4.308], [6.728, 6.421, 6.238], [9.158, 2.199, 2.58], [5.938, 4.317, 9.908], [10.066, 1.072, 5.406], [10.297, 5.919, 8.844], [0.259, 9.738, 0.241], [7.824, 8.104, 4.566], [8.961, 3.103, 9.733], [9.93, 8.196, 9.462], [2.094, 9.0, 8.034], [4.024, 2.239, 0.346], [8.475, 7.304, 7.921], [0.772, 6.706, 3.125], [6.02, 10.328, 3.197], [2.187, 0.607, 1.354], [6.801, 2.434, 3.242], [9.038, 10.009, 7.196], [1.283, 2.177, 6.367], [1.253, 3.322, 8.469], [1.189, 10.498, 6.18], [8.059, 4.245, 5.258], [9.174, 1.936, 7.675], [5.209, 7.905, 4.526], [6.51, 8.957, 6.686], [10.103, 4.349, 6.508], [3.557, 10.116, 4.328], [3.742, 0.12, 6.653], [6.426, 6.219, 8.633], [5.206, 4.747, 4.294], [2.922, 6.599, 1.761], [3.241, 2.87, 2.565], [5.212, 6.167, 1.291], [7.709, 3.788, 1.608], [5.686, 3.754, 6.931], [3.569, 5.296, 8.281], [9.621, 8.119, 3.041], [1.66, 8.977, 2.314], [5.0, 0.529, 9.672], [7.078, 0.115, 1.08], [1.1, 3.909, 2.877], [10.461, 7.241, 5.159], [4.543, 8.371, 1.842], [10.546, 0.293, 2.542], [3.839, 5.728, 5.975], [7.083, 9.296, 9.464], [1.953, 1.028, 8.361], [5.03, 1.189, 5.067], [7.87, 5.707, 10.445], [7.467, 1.014, 5.807], [10.307, 4.559, 1.124], [1.641, 5.678, 6.92], [8.076, 4.954, 7.518], [7.387, 1.397, 9.077]], "Si": [[6.475, 7.905, 5.478], [2.662, 2.119, 1.182], [8.887, 0.813, 6.521], [0.963, 10.269, 1.623], [1.539, 7.416, 1.874], [2.351, 10.417, 7.422]]}}, "run_times": ["melt and quench on the learned potential PET-MAD-S 1.6 (with VASP's single points, to correct its pressure), 6 runs (98 to 103 atoms): 4,577 to 7,759 s each on 4 vCPUs (AMD EPYC, Intel Xeon).", "r²SCAN+rVV10 relaxation in VASP, 6 runs (98 to 103 atoms): 282 to 1,179 s each on 16 vCPUs (AMD EPYC, Intel Xeon).", "r²SCAN response to a field in VASP, 4 runs (98 to 103 atoms): 940 to 2,148 s each on 16 vCPUs (AMD EPYC, Intel Xeon).", "r²SCAN+rVV10 force constants in VASP, 4 runs (98 to 103 atoms): 465 to 1,528 s each on 16 vCPUs (AMD EPYC, Intel Xeon).", "r²SCAN+rVV10 elastic constants in VASP, 6 runs (98 to 103 atoms): 704 to 1,149 s each on 16 vCPUs (AMD EPYC).", "HSE06 levels in VASP, 4 runs (98 to 103 atoms): 105 to 154 s each on 16 vCPUs (AMD EPYC).", "r²SCAN optical spectrum in VASP, 4 runs (98 to 103 atoms): 404 to 618 s each on 16 vCPUs (AMD EPYC, Intel Xeon).", "r²SCAN response to a field in VASP (again, by damped steps, as the Born charges had missed their sum rule) (103 atoms): 1,885 s on 16 vCPUs (AMD EPYC)."]}